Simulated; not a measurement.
{"formula": "Zr6N", "space_group": "P-31m", "property": "phonon-limited electrical resistivity", "method": {"name": "Harmonic phonons and their coupling to the electrons by linear response in r²SCAN, without spin–orbit coupling, and then the Boltzmann equation, whose result our own script scales to the converged plasma energy", "program": "dft", "known_error": "In our tests it gave 0.35 to 1.6 times the measured resistivities of 37 compounds, and typically 0.85 times."}, "notes": ["The mesh of phonons stands for a supercell 11 Å wide. The electrons' smearing of 0.4 eV, with which the phonons were calculated, can hide a weak charge-density wave. For the sums over the Fermi surface, the phonons and their coupling were interpolated onto a much denser mesh.", "The resistivity that is given without an axis is the inverse of the conductivity's mean over directions, the mean free path is a mean too, and the plasma energy a root mean square.", "In our tests on 20 superconductors, λ in r²SCAN was typically 1.5 times the value inferred from experiment."], "caution": "Some of these results are doubtful; see the notes after them.", "values": {"resistivity_300K_microohm_cm": 90, "resistivity_by_axis_300K_microohm_cm": {"a": 97, "c": 78}, "resistivity_rise_300K_percent_per_K": 0.36, "resistivity_77K_microohm_cm": 14, "resistivity_of_8nm_wire_along_best_of_three_axes_300K_microohm_cm": 100, "current_weighted_mean_free_path_300K_nm": 3.5, "drude_lifetime_300K_fs": 8.9, "electronic_thermal_conductivity_by_wiedemann_franz_300K_W_per_m_K": 8.1, "plasma_energy_eV": 2.5, "plasma_energy_by_axis_eV": {"a": 2.4, "c": 2.7}, "root_mean_square_fermi_speed_1e6_m_per_s": 0.24, "states_of_both_spins_at_fermi_level_per_eV_per_atom": 0.87, "electron_phonon_coupling_lambda": 0.59, "transport_electron_phonon_coupling": 0.52, "phonon_energy_below_which_half_of_the_transport_coupling_lies_meV": 17, "phonon_energy_below_which_half_of_the_resistivity_at_77K_lies_meV": 15}, "structure": {"cell": {"a": 5.686, "c": 5.177}, "sites": [["Zr", "6k", 0.3255, 0, 0.2494], ["N", "1a", 0, 0, 0]], "relaxed_in": "r²SCAN", "starting_structure": "a calculated one, made by putting other elements into a structure from the Materials Project or the Crystallography Open Database and relaxing it with the learned potential PET-OMat"}, "ground_state": {"method": "r²SCAN", "program": "dft", "energy_above_hull_meV_per_atom": 18, "magnetic_order": "none"}, "notes_on_the_results": {"notes": ["In μΩ cm, the resistivity is 1207 times the transport coupling, λ_tr, over the square of the plasma energy in eV, times 0.95 for how fully 300 K excites the phonons, and times 0.91 for the rest: the current favours the states that scatter least, and the bands change within kT of the Fermi level. The rise with temperature and the value at 77 K are by Ziman's formula, which at 77 K lay 10 to 80% above the full Boltzmann equation in our tests.", "The wire is a square one along c, the best of three directions at right angles, whose walls scatter every electron diffusely. Wires in other directions may differ: in our two tests on cubic metals, they gave up to 7% more in NiAl, and about twice as much in ReO₃.", "The mean free path isn't scaled to the converged plasma energy, and its convergence with the mesh for the Fermi surface wasn't checked. With an eighth of the points on the mesh for the Fermi surface, the resistivity comes out within 1%, and the wire's differs by under 1%. The full mesh's density of states is within 3% of the converged one. The phonons' own mesh wasn't refined. At q = (0, 0, 0.5) and q = (0.5, 0, 0.5) in the reciprocal axes of the cell that is given, where a distortion would double the primitive cell, the phonons are merely interpolated, so an instability there could be missed."]}, "run_times": {"this_property": ["r²SCAN single point, 2 runs (7 atoms): 3 s (80 k-points) and 16 s (768 k-points) on 4 vCPUs.", "r²SCAN relaxation (7 atoms, 7×7×7 k-mesh, 2 steps): 15 s on 4 vCPUs (Intel Xeon Platinum 8259CL).", "r²SCAN DFPT electron–phonon coupling with its ground state, Boltzmann resistivity and Eliashberg equations (7 atoms, 324 k-points, 12-point q-mesh, 6,144-point fine k- and q-mesh): 6.0 min on 60 vCPUs (AMD EPYC).", "Together these used 6.0 vCPU-hours."]}}